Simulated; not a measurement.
{"material": "amorphous Zr₅₆Ba₄₄ oxide", "nominal_atomic_percent": {"Ba": 17.19, "O": 60.94, "Zr": 21.88}, "how_its_cells_were_made": "The learned potential PET-MAD-S 1.6 cooled 6 melts of about 100 atoms (starting temperature 4200 to 4500 K) at 92 to 99 K/ps, with its pressure corrected to DFT's, to 45% of their starting temperature, and then to 300 K in a few ps. VASP, in r²SCAN+rVV10 without spin, then relaxed each glass's atoms and volume at 0 K. Springs kept the hot anions from pairing. So fast a quench leaves more disorder than a real glass has, and the composition may really crystallise or unmix.", "cell": "Number 4 of 6. One cell's values scatter about the glass's.", "atoms_in_the_cell": {"Ba": 17, "O": 61, "Zr": 22}, "structure": {"method": "A learned potential's quench, last relaxed in r²SCAN+rVV10 by our DFT code.", "cubic_cell_side_angstrom": 11.942, "positions_angstrom": {"Ba": [[10.33, 1.41, 2.25], [5.13, 10.92, 11.25], [9.56, 5.32, 7.35], [10.33, 8.96, 8.34], [4.11, 1.25, 7.22], [1.4, 1.02, 10.89], [9.55, 3.13, 10.62], [0.65, 9.01, 1.78], [0.23, 11.57, 4.93], [5.6, 4.85, 7.12], [7.76, 8.93, 1.79], [1.36, 6.92, 7.07], [2.96, 3.04, 4.22], [7.52, 4.5, 3.68], [9.43, 11.6, 10.85], [1.4, 3.93, 1.03], [4.2, 9.35, 4.49]], "O": [[0.43, 10.62, 9.67], [10.49, 2.62, 7.75], [6.98, 0.29, 5.94], [7.87, 9.96, 9.39], [8.51, 10.04, 6.62], [0.39, 6.38, 1.21], [7.21, 9.24, 4.39], [3.03, 7.97, 2.55], [2.68, 8.4, 8.96], [8.12, 7.36, 8.0], [8.54, 0.67, 8.43], [10.64, 5.24, 11.52], [5.45, 11.36, 8.48], [0.53, 7.74, 4.25], [3.15, 10.36, 6.72], [5.93, 6.32, 9.65], [4.65, 5.43, 11.63], [11.16, 1.31, 11.82], [2.18, 1.6, 2.02], [7.77, 3.43, 7.31], [4.66, 3.16, 9.03], [4.04, 0.48, 4.23], [3.2, 6.76, 5.23], [2.4, 10.76, 0.33], [1.2, 0.75, 7.3], [5.62, 1.49, 11.66], [0.29, 9.7, 6.85], [3.06, 3.11, 11.06], [1.95, 5.63, 10.48], [2.51, 3.36, 7.17], [8.5, 1.72, 0.62], [10.12, 9.97, 3.87], [11.39, 6.68, 8.98], [0.83, 3.15, 9.21], [8.3, 5.52, 1.32], [9.75, 0.46, 5.39], [5.91, 7.09, 1.41], [7.65, 0.12, 3.23], [5.89, 8.86, 7.18], [9.44, 3.25, 5.01], [7.0, 4.08, 11.08], [0.35, 2.34, 5.05], [10.08, 7.79, 2.13], [7.87, 7.55, 11.19], [10.19, 5.83, 3.85], [3.15, 7.92, 11.64], [10.89, 3.85, 2.3], [11.85, 4.67, 6.34], [3.44, 5.75, 8.4], [3.33, 5.29, 2.36], [1.14, 4.74, 3.76], [0.32, 8.46, 11.17], [9.61, 7.68, 5.89], [3.01, 10.92, 9.43], [7.5, 11.05, 0.4], [2.02, 10.63, 3.3], [6.99, 6.3, 5.44], [5.09, 8.72, 9.88], [5.06, 11.51, 1.85], [6.2, 2.32, 2.67], [5.4, 2.73, 5.35]], "Zr": [[4.33, 9.68, 8.18], [6.88, 0.86, 1.3], [3.11, 11.84, 2.23], [10.36, 5.76, 1.64], [11.26, 4.06, 4.44], [8.54, 10.97, 4.74], [3.99, 6.78, 1.23], [5.13, 3.25, 10.95], [10.51, 7.88, 4.15], [3.95, 6.85, 9.97], [8.93, 2.0, 6.7], [0.15, 6.47, 10.82], [6.89, 5.92, 11.86], [7.03, 8.07, 9.46], [2.62, 4.0, 9.22], [1.98, 9.5, 10.68], [5.91, 1.16, 4.27], [2.11, 6.49, 3.68], [0.51, 2.79, 7.13], [7.54, 8.05, 6.05], [7.36, 11.2, 7.81], [1.43, 10.84, 7.92]]}}, "density": {"method": "The volume that VASP's r²SCAN+rVV10 gave after the learned potential's quench.", "known_error": "It was 4% from the measured density (root mean square) in 45 oxide glasses and dense films.", "g_per_cm3": 5.18}, "thermal_conductivity": {"method": "Calculated by the harmonic theory of Allen and Feldman, in r²SCAN+rVV10 without spin, by our plane-wave PAW DFT code. That relaxed the cell's atoms again at its volume, to 0.003 eV/Å, and found its force constants by perturbation theory, at 500 eV and Γ. They were interpolated to 4×4×4 wavevectors, with the long-ranged forces of the Born charges. A mode's diffusivity sums its couplings to the others by the heat flux, and we gave that sum's delta function a Gaussian's standard deviation of 0.89 meV, which is four spacings of the lower half of the modes. The modes have Bose–Einstein statistics, and the structure is frozen at every temperature. Anharmonicity, the long free paths of sound waves, any electrons' heat and a film's interfaces are left out.", "known_error": "It usually reads low, and it failed its check on films. For about 55 bulk oxide glasses at room temperature, it gave a median 0.8 of the measured value, and 0.65 to 1.1 for eight in ten. About a quarter of those were measured as diffusivities, which we multiplied by our own heat capacities. For 19 oxide and nitride films the median was 0.8 too, but that range was 0.5 to 1.6, and it predicted the changes between one laboratory's films no better than assuming none. In–Zn and In–Ga–Zn oxides read 0.45 to 0.75, and no oxide of Hf or Zr could be checked. Other temperatures are nearly unchecked, and the cold values can be much lower still, as Si₃N₄'s was at 100 K.", "at_300_k_w_per_m_k": 0.599, "along_x_y_and_z_at_300_k_w_per_m_k": [0.617, 0.58, 0.601], "by_temperature_w_per_m_k": {"100 K": 0.341, "150 K": 0.445, "200 K": 0.517, "250 K": 0.565, "300 K": 0.599, "400 K": 0.64, "500 K": 0.661, "600 K": 0.674}}, "dielectric_response": {"method": "Perturbation theory in r²SCAN+rVV10 by our DFT code, on a shifted 2×2×2 mesh, with the ions' part from the harmonic modes at Γ. One soft mode can dominate that part in a cell.", "known_error": "These weren't themselves checked against measurements. In 356 oxide cells both constants were a median 2% above those of a method in VASP, whose static constant erred by about 25% against measured oxides. That one was 1.6 to 1.8 times too high for five of nine films with much La or Zr, and only 0.4 to 0.6 of the four highest measured constants, those of Nb₂O₅, SrTa₂O₆, LaLuO₃ and a bismuth borate.", "electronic_dielectric_constant": 3.79, "static_dielectric_constant": 18.0, "mean_born_charges_e": {"Ba": 2.75, "O": -2.42, "Zr": 4.59}}, "run_times": ["r²SCAN+rVV10 relaxation, perturbation theory with a field and Allen–Feldman sums in our DFT code (100 atoms): 777 s on 16 vCPUs (AMD EPYC)."]}